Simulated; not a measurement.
{"formula": "Cu2ScInO4", "space_group": "P-3m1", "property": "point defect", "of": {"defect": "Sc vacancy"}, "method": {"name": "r²SCAN supercell at one k-point, searched from several starting structures in PBEsol, corrected for its size, and set against HSE06's band edges", "program": "VASP 6.6.1, with our DFT code for the band edges and the permittivity, and pydefect 0.10.1 for the correction", "known_error": "This sort of defect wasn't checked systematically, but donors' levels deeper than 0.1 eV were 0.4 eV from measured ones on average, and anion vacancies' 0.6 eV, and localised holes were up to 0.8 eV too deep; formation energies were 0.5 eV off for Schottky and Frenkel pairs, nearly all in halides, and a like calculation of neutral oxygen vacancies was 0.8 eV off."}, "notes": ["Charges from +1 to −3 were calculated, in a supercell of 72 atoms whose images lie 9.8 Å apart. There, at one mean-value k-point, away from Γ, VASP relaxed 20 defect structures with PBEsol, and then, with r²SCAN, the best at each charge that the defect held. A relaxation stops, often at its first step in the second functional, once it is predicted to gain under 4 meV more in the first or 8 meV in the second, and that gain is counted. One that runs out of steps may have up to 50 meV left. The size correction (after Kumagai and Oba) uses a static permittivity of 7.3 to 12.2 by axis.", "At a charge of −1 or above, the vacancy's holes can bond the anions around it in many ways. So further starting structures brought those anions together, or moved one towards the empty site. The most promising new structures, if any, were also relaxed in r²SCAN, and count where it finds them clearly lower. A still lower one isn't ruled out.", "O₂ is taken as no richer than at 1000 K and 1 bar, and all else is at 0 K.", "The remaining notes are on the crystal's structure and ground state.", "r²SCAN binds monovalent Cu in oxides too weakly against divalent Cu and the metal, by about 0.1 eV for each Cu atom in our test against measurement. So it makes Cu₂O unstable against CuO and Cu, though the real one is stable.", "r²SCAN puts Cu's and Ag's filled d levels too high, so such a compound's gap is typically 0.8 to 1.5 eV too narrow, and can close."], "caution": "Some of these results are doubtful; see the notes after them.", "structure": {"cell": {"a": 3.26, "c": 11.46}, "sites": [["Cu", "2d", "1/3", "2/3", 0.2455], ["Sc", "1a", 0, 0, 0], ["In", "1b", 0, 0, 0.5], ["O", "2d", "1/3", "2/3", 0.0871], ["O", "2d", "1/3", "2/3", 0.4056]], "relaxed_in": "r²SCAN", "starting_structure": "a calculated one from the Open Quantum Materials Database"}, "values": {"host_band_gap_eV": 2.11, "stable_charges": [-1, -2, -3], "further_charges_may_be_stable": true, "transition_levels": [{"charges": "-1/-2", "above_valence_band_eV": null, "below_conduction_band_eV": null}, {"charges": "-2/-3", "above_valence_band_eV": 1.2, "below_conduction_band_eV": 0.91, "kind": "hole localised at the defect"}], "formation_energy_with_fermi_level_at_valence_band_top_eV": {"-1": null, "-2": 6.07, "-3": 7.27}, "formation_energy_with_fermi_level_in_mid_gap_eV": 3.96, "growth_for_these_energies": {"favours_the_defect": "most", "chemical_potentials_from_elements_at_0_K_eV": {"Sc": -7.33}, "in_equilibrium_with": ["the phases into which the crystal would decompose, in its place", "elemental Cu", "solid CuO from the Materials Project", "solid Sc₂O₃ from the Materials Project"]}, "unpaired_electrons": {"-2": 1, "-3": 0}, "capture_of_a_carrier": {"charge_before": -2, "captures": "electron", "zero_phonon_line_eV": 0.91, "relaxation_energy_eV": 0.57, "mean_phonon_energy_meV": 62, "huang_rhys_factor": 9.2, "classical_barrier_to_nonradiative_capture_eV": 0.05, "emission_peak_if_radiative_eV": null, "emission_width_at_300_K_eV": null}}, "ground_state": {"method": "r²SCAN", "program": "our DFT code", "energy_above_hull_meV_per_atom": 19, "magnetic_order": "none"}, "notes_on_the_results": {"notes": ["Aligned by the mean electrostatic potential, HSE06's valence-band top lies 0.74 eV below r²SCAN's, and its conduction-band bottom 0.28 eV above r²SCAN's, whose gap is 1.09 eV with the supercell's settings. Unless it is said below, a deep level stays put while those edges move, so its depth changes by that edge's shift.", "The level (−1/−2) isn't given: a further hole may well be held like the one before it, but this method can't show how deeply. At the level (−2/−3) the hole is localised on and around one Cu (one with 2 O neighbours). Its energy is taken from the orbital that it empties, in the distorted cell with that orbital filled, since r²SCAN would spread it out, and moves with the valence-band top from r²SCAN to HSE06. It isn't known whether the defect can turn positive.", "At a charge of −3, its 6 nearest O (at first 2.13 Å away) move about 0.25 Å outwards. At a charge of −2 the defect has the localised hole. 56% of its orbital is on one Cu, with 26% on one O nearby. The Cu's 2 bonds to O, of 1.77 to 1.83 Å, shorten by between 0.01 and 0.04 Å. The angle between those two bonds closes from 179° to 164°.", "These energies put the crystal 19 meV per atom above its competing phases of other formulas, which is within the functional's error, so it is taken as level with them, which narrows the chemical potentials' range or fixes them.", "At a charge of −2 the defect can capture an electron from the conduction-band bottom, which frees 0.91 eV. The atoms then move, by 2.8 amu^½ Å in mass-weighted distance, and give 0.57 eV to phonons, so the emission peaks at 0.34 eV. Of that relaxation, 0.26 eV is the correction for the cell's size, mostly for the ions' polarisation beyond it. The motion and its forces are only those within the cell. By the forces that set off that motion, the phonons' mean energy is 62 meV, and so the Huang–Rhys factor is 9.2. That makes the band 0.44 eV wide at half its height in the cold, and 0.49 eV at 300 K. The two states' parabolas cross 0.05 eV up, which is the classical barrier to capture without light. Any error in HSE06's gap passes into these energies. Stiff modes rule the phonons' mean energy, so the Huang–Rhys factor is a lower bound. By these energies so much of what the capture frees goes to phonons that it would hardly give light, so its peak and width are only for information. In our tests in GaN, this method's emission peaks were 0.15 to 0.9 eV too low.", "These further numbers aren't settled. States at a charge of −1 and −2 aren't counted, since some of the charge is in a band. If they are counted, then by r²SCAN's own states, at −1, −2 and −3, without the trapped one, (−1/−2) lies 0.33 eV above the valence-band top, and (−2/−3) lies 0.74 eV above the valence-band top. A carrier in a wide orbital is counted from its band edge there, and moves with it from r²SCAN to HSE06. The energy of so spread a hole depends on the cell. At its one k-point, the perfect crystal's highest filled level lies 0.04 eV below the valence-band top.", "With the Fermi level at the valence-band top, Cu on Sc's site and a distant vacancy of Cu together cost 2.6 eV less, so there this vacancy may turn into such a pair. Whether a charge more positive than −1 is stable isn't known, since that turns on an energy that this method can't give.", "These numbers aren't settled, and are only for information. With the Fermi level at the valence-band top, the formation energy came out at 5.59 eV or less at a charge of 0 and 5.82 eV or less at −1. A bound isn't a run's energy, but that of the next charge with a weakly bound carrier added.", "The size correction reaches 2.3 eV, so the energy at a charge of −3 is less sure."]}, "run_times": {"this_property": ["Our DFT code, r²SCAN single point (8 atoms, 98 k-points): 5 s on 4 vCPUs (Intel Xeon).", "Our DFT code, HSE06 single point with band energies (8 atoms, 192 k-points, bands at 4 k-points): 53 s on 16 vCPUs (Intel Xeon).", "Our DFT code, r²SCAN single point with band energies (8 atoms, 225 k-points, bands at 4 k-points): 4 s on 4 vCPUs (Intel Xeon).", "Our DFT code, r²SCAN DFPT Γ-point phonons, permittivity and Born charges with their ground state (8 atoms, 192 k-points, further k-points of its own for the field's response): 23 s on 16 vCPUs (AMD EPYC).", "pydefect, finite-size charge corrections, 25 runs: 2 to 7 s each on 4 vCPUs, summing to 69 s.", "Its runs, timed or not, include those on the perfect crystal, and any on an element, but not those behind its hull of competing phases."]}}